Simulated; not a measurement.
{"formula": "Ba2Zn3GaGe4", "space_group": "P-4m2", "property": "optical response and colour of a metal", "method": {"name": "r²SCAN", "program": "dft", "known_error": "In our tests on 21 metals, its reflectance near 633 nm missed the measured one by 4 percentage points in the median, but by 19 to 28 in copper, TiN and AuAl₂, and in an earlier test by 38 in VN."}, "notes": ["The spectrum is that of independent particles, without local fields or spin–orbit coupling. The free electrons' damping isn't calculated, but taken as 0.1 eV. The transitions between bands are smeared by 0.1 eV, and their lifetimes, which would smooth peaks and dips, are left out.", "A reflectance is a flat surface's at normal incidence, and the colour is that of its mirror reflection in daylight. They and ε are means over polarisations. The film is free-standing and has that mean ε, and the sunlight is AM1.5G. The sphere is far smaller than the wavelength, and a value for a range is a mean over photon energy. The dip is the lowest clear local minimum from 390 to 750 nm, and its place is only rough.", "The lowest plasmon is taken as the first energy at which ε₁ rises through zero with an ε₂ under 2, or under 5 if that zero is sharp. The strongest peak of energy loss can lie far higher. Over 8 eV ε₁ often grazes zero, so the plasmon can be many eV wide, and another zero could have counted. Its energy hasn't been tested against measurement."], "values": {"unscreened_plasma_energy_of_free_electrons_eV": 4.36, "least_unscreened_plasma_energy_over_polarisations_eV": 0.89, "polarisation_of_plasmon_and_onset": "across c", "lowest_plasmon_eV": 12.4, "interband_onset_eV": null, "reflectance_percent": {"450 nm": 56, "550 nm": 52, "633 nm": 52, "650 nm": 52}, "permittivity_at_633_nm": {"ε1": 6.8, "ε2": 22}, "dip_in_reflectance": {"wavelength_nm": 730, "reflectance_percent": 50}, "interband_ε2": {"0.5 eV": 27, "0.75 eV": 17, "1 eV": 14, "1.25 eV": 14, "1.5 eV": 17, "2 eV": 22, "3 eV": 19, "5 eV": 7.3}, "colour_CIELAB": {"L*": 78, "a*": 0, "b*": -4, "C*": 4}, "sunlight_absorbed_by_an_opaque_piece_percent": 43, "daylight_through_a_10_nm_film_percent": 20, "width_of_hyperbolic_range_eV": 0.77, "absorption_of_a_small_sphere_in_water_um2_per_um3": {"400 to 700 nm": 12, "700 to 1350 nm": 5.6}, "mean_interband_ε2_from_800_to_2500_nm": 17}, "structure": {"cell": {"a": 4.547, "c": 10.573}, "sites": [["Ba", "2g", 0, 0.5, 0.2508], ["Zn", "1a", 0, 0, 0], ["Zn", "2g", 0, 0.5, 0.6251], ["Ga", "1b", 0.5, 0.5, 0], ["Ge", "1c", 0.5, 0.5, 0.5], ["Ge", "1d", 0, 0, 0.5], ["Ge", "2g", 0, 0.5, 0.8696]], "relaxed_in": "r²SCAN", "starting_structure": "a calculated one from the Alexandria database"}, "ground_state": {"method": "r²SCAN", "program": "dft", "energy_above_hull_meV_per_atom": 20, "magnetic_order": "none"}, "notes_on_the_results": {"notes": ["The free electrons' plasma energy is 4.36 eV (5.3 across c and 0.9 along c). The plasmon is given for light polarised across c, where the crystal conducts best. That polarisation's ε₁ first rises through zero at 1.63 eV, but with an ε₂ of 16 that is too damped to count as a plasmon. The lowest zero that is sharp, or has little loss, is the plasmon at 12.40 eV.", "Up to 8 eV, the mean ε₂ of the transitions between bands has a local peak of 23 at 2.4 eV. For light polarised across c, the ε₂ of the transitions between bands is already over 1 at 0.3 eV, the lowest energy that is looked at, so no onset is given. A clear window, in which it stays under 1 just above the plasmon, is looked for only where the plasmon lies under 5 eV.", "At 633 nm, depending on the polarisation, it reflects 51% across c and 55% along c, a contrast of 4 points.", "The absorption of a small sphere of it in water has no strong, clear peak between 0.5 and 5 eV, but rises to 69 μm² per μm³ by 5 eV. The sphere's plasmon needs ε₁ near −3.5 and a small ε₂.", "From 0.3 eV, the lowest energy that is looked at, to 1.07 eV the crystal is hyperbolic: ε₁ is negative for one polarisation and positive for another, and in both larger in size than ε₂. The loss matters least at 0.60 eV, where ε is −90 + 39i across c and 24 + 12i along c. Its upper end is set by the negative ε₁, and just beyond it ε is −16 + 16i across c."]}, "run_times": {"this_property": ["r²SCAN single point with independent-particle optics (10 atoms, 256 k-points, 128-point k-mesh for the optics, 136 bands, k·p interpolation between the k-points): 2.1 min on 4 vCPUs (AMD EPYC)."]}}